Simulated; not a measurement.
{"formula": "VRh6Ga5", "space_group": "Cmmm", "property": "altermagnetism and spin splitting", "method": {"name": "r²SCAN", "program": "dft", "known_error": "Its classing of a given order agreed with a second analysis for all 137 antiferromagnets in our tests, so it is as sure as the calculated order and structure."}, "notes": ["In the calculated order, spins are opposed in all of the V–V pairs at 4.24 Å and in none at 6.04 Å. The real crystal's pattern can be another.", "The remaining notes are on the crystal's structure and ground state.", "r²SCAN can give a metal moments that are too large, or that the real one lacks, and can choose the wrong order."], "structure": {"cell": {"a": 4.242, "b": 12.75, "c": 6.044}, "sites": [["V", "2a", 0, 0, 0], ["Rh", "4l", 0, 0.5, 0.2582], ["Rh", "8n", 0, 0.1694, 0.2515], ["Ga", "2d", 0, 0, 0.5], ["Ga", "4i", 0, 0.339, 0], ["Ga", "4j", 0, 0.3342, 0.5]], "relaxed_in": "r²SCAN", "starting_structure": "a calculated one from the Alexandria database"}, "values": {"is_altermagnet": false, "largest_spin_moment_within_a_sphere_μB": 1.85}, "ground_state": {"method": "r²SCAN", "program": "dft", "energy_above_hull_meV_per_atom": 3, "magnetic_order": "antiferromagnetic"}, "notes_on_the_results": {"notes": ["It isn't an altermagnet, since a translation takes one spin's atoms to the other's, which makes the two spins' bands the same at every k-point. None of the orders that were searched is one."]}}